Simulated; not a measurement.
{"series": "on several surfaces: first GaCl₃ monomer binds at X–H and loses Cl as HCl; and in this step H₂O replaces the grafted group's Cl with OH, releasing HCl", "what_changes": "the surface", "about": "These values are gathered from the members' own records, and the series may have further members that aren't given here. A pair of members is compared in the methods that have both. The methods disagree on it if two put it in opposite orders, each by more than any stated margin, and it's otherwise too close to tell if one is within that margin. Signs are counted likewise. A percentage is null where the mean size is within the margin. Agreement between methods doesn't show that they're right.", "quantities": [{"quantity": "the barrier from the lowest earlier minimum on the surface to the saddle, in eV", "methods_and_checks": ["Plane-wave PAW DFT on slabs in VASP 6.6.1, with no zero-point terms. A learned potential proposed the structures, r²SCAN+rVV10 converged them, and any other method is a single point on those. This sort of step missed our check against measurements. Against 4 measured apparent activation energies, of silanes with silica's OH and of water with Al–CH₃, with zero-point terms added, r²SCAN+rVV10 was off by 0.27 eV on average (31% of their mean size), and too low in 2. On the same structures the error was 0.26 eV (30%) in HSE06-D3(BJ), 0.28 eV (33%) in rev-vdW-DF2, 0.48 eV (56%) in RPBE. Of 5 differences over 0.3 eV between those cases, r²SCAN+rVV10 had the right sign in 3, and was off by 0.45 eV (55%) on average. One reference was measured in supercritical CO₂, and one is our slope through two measured rates. No barrier of a metal precursor, or on a nitride, was checked. As a rough test of energies, one molecule's ligand exchanges in r²SCAN+rVV10 released this share of a whole cycle's measured heat, which includes the film's condensation: 72% for Al₂O₃. These checks, and any counts of repeated searches, are from calculations in our DFT code, another code. On our DFT code's structures for 81 cases, VASP's barriers and energies differed from that code's by a mean 0.016 eV in r²SCAN+rVV10 (1.4% of their mean size), by 0.009 eV or less in HSE06-D3(BJ) and RPBE (under 1%), and by 0.031 eV in rev-vdW-DF2 (3%). In the 38 quickest of 64 cases that were repeated whole, r²SCAN+rVV10's values differed by a median 0.013 eV (1%). But three of those searches ended with another path or site, and had values up to fourfold, or 1.5 eV, apart. RPBE has no dispersion term, so can put a state that dispersion binds, as it does a large adsorbed molecule, far too high. The methods' agreement is therefore also counted without it."], "members": [{"member": "amorphous InGaZnO₄ with 6.9 OH per nm²", "note": "Its own record lists a doubt. It counts from the gas bound at another site. It lies at whichever site of one amorphous patch its own search chose, so a difference from another member can be that of their sites.", "r²SCAN+rVV10": 1.2, "HSE06-D3(BJ)": 1.18, "rev-vdW-DF2": 1.08, "RPBE": 0.95}, {"member": "α-cristobalite SiO₂(101) with 4.9 single silanols per nm²", "note": "Its own record lists a doubt.", "r²SCAN+rVV10": 1.34, "HSE06-D3(BJ)": 1.42, "rev-vdW-DF2": 1.33, "RPBE": 1.35}], "agreement": {"margin": 0.03, "all methods but RPBE": {"on_each_member's_sign": {"agree": 2, "disagree": 0}, "on_each_pair's_order": {"agree": 1, "disagree": 0}}, "all methods": {"on_each_member's_sign": {"agree": 2, "disagree": 0}, "on_each_pair's_order": {"agree": 1, "disagree": 0}}, "HSE06-D3(BJ) against r²SCAN+rVV10": {"on_each_member's_sign": {"agree": 2, "disagree": 0}, "on_each_pair's_order": {"agree": 1, "disagree": 0}, "mean_difference": 0.03, "mean_absolute_difference_as_percent_of_the_mean_size": 3.9, "mean_absolute_difference_in_changes_between_members_as_percent_of_their_mean_size": 71.4}, "rev-vdW-DF2 against r²SCAN+rVV10": {"on_each_member's_sign": {"agree": 2, "disagree": 0}, "on_each_pair's_order": {"agree": 1, "disagree": 0}, "mean_difference": -0.065, "mean_absolute_difference_as_percent_of_the_mean_size": 5.1, "mean_absolute_difference_in_changes_between_members_as_percent_of_their_mean_size": 78.6}, "RPBE against r²SCAN+rVV10": {"on_each_member's_sign": {"agree": 2, "disagree": 0}, "on_each_pair's_order": {"agree": 1, "disagree": 0}, "mean_difference": -0.12, "mean_absolute_difference_as_percent_of_the_mean_size": 10.2, "mean_absolute_difference_in_changes_between_members_as_percent_of_their_mean_size": 185.7}}}, {"quantity": "the largest rise on the whole way from the reactants to the products, any desorption included, in eV", "methods_and_checks": ["Plane-wave PAW DFT on slabs in VASP 6.6.1, with no zero-point terms. A learned potential proposed the structures, r²SCAN+rVV10 converged them, and any other method is a single point on those. This sort of step missed our check against measurements. Against 4 measured apparent activation energies, of silanes with silica's OH and of water with Al–CH₃, with zero-point terms added, r²SCAN+rVV10 was off by 0.27 eV on average (31% of their mean size), and too low in 2. On the same structures the error was 0.26 eV (30%) in HSE06-D3(BJ), 0.28 eV (33%) in rev-vdW-DF2, 0.48 eV (56%) in RPBE. Of 5 differences over 0.3 eV between those cases, r²SCAN+rVV10 had the right sign in 3, and was off by 0.45 eV (55%) on average. One reference was measured in supercritical CO₂, and one is our slope through two measured rates. No barrier of a metal precursor, or on a nitride, was checked. As a rough test of energies, one molecule's ligand exchanges in r²SCAN+rVV10 released this share of a whole cycle's measured heat, which includes the film's condensation: 72% for Al₂O₃. These checks, and any counts of repeated searches, are from calculations in our DFT code, another code. On our DFT code's structures for 81 cases, VASP's barriers and energies differed from that code's by a mean 0.016 eV in r²SCAN+rVV10 (1.4% of their mean size), by 0.009 eV or less in HSE06-D3(BJ) and RPBE (under 1%), and by 0.031 eV in rev-vdW-DF2 (3%). In the 38 quickest of 64 cases that were repeated whole, r²SCAN+rVV10's values differed by a median 0.013 eV (1%). But three of those searches ended with another path or site, and had values up to fourfold, or 1.5 eV, apart. RPBE has no dispersion term, so can put a state that dispersion binds, as it does a large adsorbed molecule, far too high. The methods' agreement is therefore also counted without it."], "members": [{"member": "amorphous InGaZnO₄ with 6.9 OH per nm²", "note": "Its own record lists a doubt. It counts from the gas bound at another site. It lies at whichever site of one amorphous patch its own search chose, so a difference from another member can be that of their sites.", "r²SCAN+rVV10": 1.73, "HSE06-D3(BJ)": 1.62, "rev-vdW-DF2": 1.5, "RPBE": 0.95}, {"member": "α-cristobalite SiO₂(101) with 4.9 single silanols per nm²", "note": "Its own record lists a doubt.", "r²SCAN+rVV10": 1.44, "HSE06-D3(BJ)": 1.43, "rev-vdW-DF2": 1.33, "RPBE": 1.35}], "agreement": {"margin": 0.03, "all methods but RPBE": {"on_each_member's_sign": {"agree": 2, "disagree": 0}, "on_each_pair's_order": {"agree": 1, "disagree": 0}}, "all methods": {"on_each_member's_sign": {"agree": 2, "disagree": 0}, "on_each_pair's_order": {"agree": 0, "disagree": 1}}, "HSE06-D3(BJ) against r²SCAN+rVV10": {"on_each_member's_sign": {"agree": 2, "disagree": 0}, "on_each_pair's_order": {"agree": 1, "disagree": 0}, "mean_difference": -0.06, "mean_absolute_difference_as_percent_of_the_mean_size": 3.8, "mean_absolute_difference_in_changes_between_members_as_percent_of_their_mean_size": 34.5}, "rev-vdW-DF2 against r²SCAN+rVV10": {"on_each_member's_sign": {"agree": 2, "disagree": 0}, "on_each_pair's_order": {"agree": 1, "disagree": 0}, "mean_difference": -0.17, "mean_absolute_difference_as_percent_of_the_mean_size": 10.7, "mean_absolute_difference_in_changes_between_members_as_percent_of_their_mean_size": 41.4}, "RPBE against r²SCAN+rVV10": {"on_each_member's_sign": {"agree": 2, "disagree": 0}, "on_each_pair's_order": {"agree": 0, "disagree": 1}, "mean_difference": -0.435, "mean_absolute_difference_as_percent_of_the_mean_size": 27.4, "mean_absolute_difference_in_changes_between_members_as_percent_of_their_mean_size": 237.9}}}, {"quantity": "the saddle's energy from the gas, in eV", "methods_and_checks": ["Plane-wave PAW DFT on slabs in VASP 6.6.1, with no zero-point terms. A learned potential proposed the structures, r²SCAN+rVV10 converged them, and any other method is a single point on those. This sort of step missed our check against measurements. Against 4 measured apparent activation energies, of silanes with silica's OH and of water with Al–CH₃, with zero-point terms added, r²SCAN+rVV10 was off by 0.27 eV on average (31% of their mean size), and too low in 2. On the same structures the error was 0.26 eV (30%) in HSE06-D3(BJ), 0.28 eV (33%) in rev-vdW-DF2, 0.48 eV (56%) in RPBE. Of 5 differences over 0.3 eV between those cases, r²SCAN+rVV10 had the right sign in 3, and was off by 0.45 eV (55%) on average. One reference was measured in supercritical CO₂, and one is our slope through two measured rates. No barrier of a metal precursor, or on a nitride, was checked. As a rough test of energies, one molecule's ligand exchanges in r²SCAN+rVV10 released this share of a whole cycle's measured heat, which includes the film's condensation: 72% for Al₂O₃. These checks, and any counts of repeated searches, are from calculations in our DFT code, another code. On our DFT code's structures for 81 cases, VASP's barriers and energies differed from that code's by a mean 0.016 eV in r²SCAN+rVV10 (1.4% of their mean size), by 0.009 eV or less in HSE06-D3(BJ) and RPBE (under 1%), and by 0.031 eV in rev-vdW-DF2 (3%). In the 38 quickest of 64 cases that were repeated whole, r²SCAN+rVV10's values differed by a median 0.013 eV (1%). But three of those searches ended with another path or site, and had values up to fourfold, or 1.5 eV, apart. RPBE has no dispersion term, so can put a state that dispersion binds, as it does a large adsorbed molecule, far too high. The methods' agreement is therefore also counted without it."], "members": [{"member": "amorphous InGaZnO₄ with 6.9 OH per nm²", "note": "Its own record lists a doubt. It lies at whichever site of one amorphous patch its own search chose, so a difference from another member can be that of their sites.", "r²SCAN+rVV10": 0.2, "HSE06-D3(BJ)": 0.34, "rev-vdW-DF2": 0.27, "RPBE": 0.73}, {"member": "α-cristobalite SiO₂(101) with 4.9 single silanols per nm²", "note": "Its own record lists a doubt.", "r²SCAN+rVV10": 0.37, "HSE06-D3(BJ)": 0.5, "rev-vdW-DF2": 0.43, "RPBE": 0.86}], "agreement": {"margin": 0.03, "all methods but RPBE": {"on_each_member's_sign": {"agree": 2, "disagree": 0}, "on_each_pair's_order": {"agree": 1, "disagree": 0}}, "all methods": {"on_each_member's_sign": {"agree": 2, "disagree": 0}, "on_each_pair's_order": {"agree": 1, "disagree": 0}}, "HSE06-D3(BJ) against r²SCAN+rVV10": {"on_each_member's_sign": {"agree": 2, "disagree": 0}, "on_each_pair's_order": {"agree": 1, "disagree": 0}, "mean_difference": 0.135, "mean_absolute_difference_as_percent_of_the_mean_size": 47.4, "mean_absolute_difference_in_changes_between_members_as_percent_of_their_mean_size": 5.9}, "rev-vdW-DF2 against r²SCAN+rVV10": {"on_each_member's_sign": {"agree": 2, "disagree": 0}, "on_each_pair's_order": {"agree": 1, "disagree": 0}, "mean_difference": 0.065, "mean_absolute_difference_as_percent_of_the_mean_size": 22.8, "mean_absolute_difference_in_changes_between_members_as_percent_of_their_mean_size": 5.9}, "RPBE against r²SCAN+rVV10": {"on_each_member's_sign": {"agree": 2, "disagree": 0}, "on_each_pair's_order": {"agree": 1, "disagree": 0}, "mean_difference": 0.51, "mean_absolute_difference_as_percent_of_the_mean_size": 178.9, "mean_absolute_difference_in_changes_between_members_as_percent_of_their_mean_size": 23.5}}}, {"quantity": "the adsorption energy, in eV", "methods_and_checks": ["Plane-wave PAW DFT on slabs in VASP 6.6.1, with no zero-point terms. A learned potential proposed the structures, r²SCAN+rVV10 converged them, and any other method is a single point on those. This sort of step missed our check against measurements. Against 4 measured apparent activation energies, of silanes with silica's OH and of water with Al–CH₃, with zero-point terms added, r²SCAN+rVV10 was off by 0.27 eV on average (31% of their mean size), and too low in 2. On the same structures the error was 0.26 eV (30%) in HSE06-D3(BJ), 0.28 eV (33%) in rev-vdW-DF2, 0.48 eV (56%) in RPBE. Of 5 differences over 0.3 eV between those cases, r²SCAN+rVV10 had the right sign in 3, and was off by 0.45 eV (55%) on average. One reference was measured in supercritical CO₂, and one is our slope through two measured rates. No barrier of a metal precursor, or on a nitride, was checked. As a rough test of energies, one molecule's ligand exchanges in r²SCAN+rVV10 released this share of a whole cycle's measured heat, which includes the film's condensation: 72% for Al₂O₃. These checks, and any counts of repeated searches, are from calculations in our DFT code, another code. On our DFT code's structures for 81 cases, VASP's barriers and energies differed from that code's by a mean 0.016 eV in r²SCAN+rVV10 (1.4% of their mean size), by 0.009 eV or less in HSE06-D3(BJ) and RPBE (under 1%), and by 0.031 eV in rev-vdW-DF2 (3%). In the 38 quickest of 64 cases that were repeated whole, r²SCAN+rVV10's values differed by a median 0.013 eV (1%). But three of those searches ended with another path or site, and had values up to fourfold, or 1.5 eV, apart. RPBE has no dispersion term, so can put a state that dispersion binds, as it does a large adsorbed molecule, far too high. The methods' agreement is therefore also counted without it."], "members": [{"member": "amorphous InGaZnO₄ with 6.9 OH per nm²", "note": "Its own record lists a doubt. It lies at whichever site of one amorphous patch its own search chose, so a difference from another member can be that of their sites.", "r²SCAN+rVV10": -0.99, "HSE06-D3(BJ)": -0.84, "rev-vdW-DF2": -0.81, "RPBE": -0.22}, {"member": "α-cristobalite SiO₂(101) with 4.9 single silanols per nm²", "note": "Its own record lists a doubt.", "r²SCAN+rVV10": -0.97, "HSE06-D3(BJ)": -0.92, "rev-vdW-DF2": -0.9, "RPBE": -0.49}], "agreement": {"margin": 0.03, "all methods but RPBE": {"on_each_member's_sign": {"agree": 2, "disagree": 0}, "on_each_pair's_order": {"agree": 0, "disagree": 0, "too_close_to_tell": 1}}, "all methods": {"on_each_member's_sign": {"agree": 2, "disagree": 0}, "on_each_pair's_order": {"agree": 0, "disagree": 0, "too_close_to_tell": 1}}, "HSE06-D3(BJ) against r²SCAN+rVV10": {"on_each_member's_sign": {"agree": 2, "disagree": 0}, "on_each_pair's_order": {"agree": 0, "disagree": 0, "too_close_to_tell": 1}, "mean_difference": 0.1, "mean_absolute_difference_as_percent_of_the_mean_size": 10.2, "mean_absolute_difference_in_changes_between_members_as_percent_of_their_mean_size": null}, "rev-vdW-DF2 against r²SCAN+rVV10": {"on_each_member's_sign": {"agree": 2, "disagree": 0}, "on_each_pair's_order": {"agree": 0, "disagree": 0, "too_close_to_tell": 1}, "mean_difference": 0.125, "mean_absolute_difference_as_percent_of_the_mean_size": 12.8, "mean_absolute_difference_in_changes_between_members_as_percent_of_their_mean_size": null}, "RPBE against r²SCAN+rVV10": {"on_each_member's_sign": {"agree": 2, "disagree": 0}, "on_each_pair's_order": {"agree": 0, "disagree": 0, "too_close_to_tell": 1}, "mean_difference": 0.625, "mean_absolute_difference_as_percent_of_the_mean_size": 63.8, "mean_absolute_difference_in_changes_between_members_as_percent_of_their_mean_size": null}}}, {"quantity": "the reaction energy, in eV", "methods_and_checks": ["Plane-wave PAW DFT on slabs in VASP 6.6.1, with no zero-point terms. A learned potential proposed the structures, r²SCAN+rVV10 converged them, and any other method is a single point on those. This sort of step missed our check against measurements. Against 4 measured apparent activation energies, of silanes with silica's OH and of water with Al–CH₃, with zero-point terms added, r²SCAN+rVV10 was off by 0.27 eV on average (31% of their mean size), and too low in 2. On the same structures the error was 0.26 eV (30%) in HSE06-D3(BJ), 0.28 eV (33%) in rev-vdW-DF2, 0.48 eV (56%) in RPBE. Of 5 differences over 0.3 eV between those cases, r²SCAN+rVV10 had the right sign in 3, and was off by 0.45 eV (55%) on average. One reference was measured in supercritical CO₂, and one is our slope through two measured rates. No barrier of a metal precursor, or on a nitride, was checked. As a rough test of energies, one molecule's ligand exchanges in r²SCAN+rVV10 released this share of a whole cycle's measured heat, which includes the film's condensation: 72% for Al₂O₃. These checks, and any counts of repeated searches, are from calculations in our DFT code, another code. On our DFT code's structures for 81 cases, VASP's barriers and energies differed from that code's by a mean 0.016 eV in r²SCAN+rVV10 (1.4% of their mean size), by 0.009 eV or less in HSE06-D3(BJ) and RPBE (under 1%), and by 0.031 eV in rev-vdW-DF2 (3%). In the 38 quickest of 64 cases that were repeated whole, r²SCAN+rVV10's values differed by a median 0.013 eV (1%). But three of those searches ended with another path or site, and had values up to fourfold, or 1.5 eV, apart. RPBE has no dispersion term, so can put a state that dispersion binds, as it does a large adsorbed molecule, far too high. The methods' agreement is therefore also counted without it."], "members": [{"member": "amorphous InGaZnO₄ with 6.9 OH per nm²", "note": "Its own record lists a doubt. It lies at whichever site of one amorphous patch its own search chose, so a difference from another member can be that of their sites.", "r²SCAN+rVV10": 0.49, "HSE06-D3(BJ)": 0.61, "rev-vdW-DF2": 0.5, "RPBE": 0.53}, {"member": "α-cristobalite SiO₂(101) with 4.9 single silanols per nm²", "note": "Its own record lists a doubt.", "r²SCAN+rVV10": 0.47, "HSE06-D3(BJ)": 0.52, "rev-vdW-DF2": 0.44, "RPBE": 0.4}], "agreement": {"margin": 0.03, "all methods but RPBE": {"on_each_member's_sign": {"agree": 2, "disagree": 0}, "on_each_pair's_order": {"agree": 0, "disagree": 0, "too_close_to_tell": 1}}, "all methods": {"on_each_member's_sign": {"agree": 2, "disagree": 0}, "on_each_pair's_order": {"agree": 0, "disagree": 0, "too_close_to_tell": 1}}, "HSE06-D3(BJ) against r²SCAN+rVV10": {"on_each_member's_sign": {"agree": 2, "disagree": 0}, "on_each_pair's_order": {"agree": 0, "disagree": 0, "too_close_to_tell": 1}, "mean_difference": 0.085, "mean_absolute_difference_as_percent_of_the_mean_size": 17.7, "mean_absolute_difference_in_changes_between_members_as_percent_of_their_mean_size": null}, "rev-vdW-DF2 against r²SCAN+rVV10": {"on_each_member's_sign": {"agree": 2, "disagree": 0}, "on_each_pair's_order": {"agree": 0, "disagree": 0, "too_close_to_tell": 1}, "mean_difference": -0.01, "mean_absolute_difference_as_percent_of_the_mean_size": 4.2, "mean_absolute_difference_in_changes_between_members_as_percent_of_their_mean_size": null}, "RPBE against r²SCAN+rVV10": {"on_each_member's_sign": {"agree": 2, "disagree": 0}, "on_each_pair's_order": {"agree": 0, "disagree": 0, "too_close_to_tell": 1}, "mean_difference": -0.015, "mean_absolute_difference_as_percent_of_the_mean_size": 11.5, "mean_absolute_difference_in_changes_between_members_as_percent_of_their_mean_size": null}}}]}